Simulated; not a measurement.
{"formula": "Mn", "space_group": "P4_132", "property": "vacancy", "of": {"defect": "Mn vacancy", "site": ["Mn", "8c", 0.0594, 0.0594, 0.0594], "charge": 0}, "method": {"name": "r²SCAN supercell, relaxed in a fixed cell", "program": "dft", "known_error": "In 25 pure metals the vacancy's energy was 0.3 eV from the measured one on average and up to 1.1 eV off; no alloy or metallic compound was checked, and of magnetic compounds only two oxides, whose O vacancies were 0.3 and 0.9 eV too high."}, "notes": ["It is in an antiferromagnetic supercell of 60 atoms that repeats every 9.3 Å.", "An element's sites are numbered in the order in which the structure lists them.", "The remaining notes are on the crystal's structure and ground state.", "A real form can lie above another if it is made at high pressure or temperature. DFT can also misrank two forms, as r²SCAN puts rutile above anatase, and hcp Co above bcc.", "r²SCAN can give a metal moments that are too large, or that the real one lacks, and can choose the wrong order.", "r²SCAN's large moments on Mn made several metals' volumes over 5% too large in our tests."], "caution": "The crystal's structure or ground state is in some doubt; see the notes after the results.", "values": {"formation_energy_with_its_atom_put_in_its_element_eV": 1.78, "the_same_with_no_atom_moved_eV": 2.05, "formation_energy_with_its_atom_put_in_this_form_of_it_eV": 1.8, "element_as": "antiferromagnetic δ-Mn (space group Im-3m, lower in r²SCAN than its usual form)", "change_of_net_moment_muB": 3.4}, "structure": {"cell": {"a": 6.586}, "sites": [["Mn", "8c", 0.0594, 0.0594, 0.0594], ["Mn", "12d", 0.125, 0.1975, 0.4475]], "relaxed_in": "r²SCAN", "starting_structure": "a measured one from the Crystallography Open Database"}, "ground_state": {"method": "r²SCAN", "program": "dft", "energy_above_hull_meV_per_atom": 21, "magnetic_order": "antiferromagnetic"}, "notes_on_the_results": {"notes": ["Of the sites that DFT relaxed, the cheapest is Mn1.", "Relaxing moves the nearest atoms: 12 Mn by between 0.31 Å inwards and 0.14 Å outwards.", "A learned potential (PET-OMat) finds the crystal itself ready to distort, which may be its own error, so DFT started from the undistorted crystal. Other minima weren't looked for, and one may be lower. Also relaxed: Mn2, 0.15 eV higher (its largest move is Mn's 0.14 Å); another Mn2, 0.25 eV higher (its largest move is Mn's 0.12 Å). That comparison is only on the relaxation's coarser k-points.", "The remaining notes are on the crystal's structure and ground state.", "Its volume ends 13% larger than in the measured structure from which it began, which is beyond the usual error.", "The crystal lies 21 meV per atom above another structure of this formula, in space group Im-3m.", "A non-collinear magnetic order, of which none was calculated, is likely to be lower.", "In its magnetic order, a distortion strains the crystal by up to 0.9% and shifts atoms by up to 0.04 Å, which is averaged out in the structure that is given."]}, "run_times": {"this_property": ["The learned potential PET-OMat, relaxations of a supercell with a vacancy (59 atoms, 3 defect positions): 2.5 min on 16 vCPUs (AMD EPYC).", "r²SCAN relaxation in a fixed cell, 4 runs (18 k-points, spin-polarised): from 3.5 min to 5.2 min (both of those: 59 atoms, 5 steps) on 16 vCPUs (AMD EPYC), summing to 18 min.", "r²SCAN single point, 2 runs (spin-polarised): 2.2 min (20 atoms, 540 k-points) and 3.5 min (59 atoms, 18 k-points) on 16 vCPUs (AMD EPYC).", "r²SCAN single point (20 atoms, 54 k-points, spin-polarised): 82 s on 4 vCPUs (AMD EPYC).", "r²SCAN single point (59 atoms, 180 k-points, spin-polarised): 7.7 min on 32 vCPUs (AMD EPYC).", "Together these used 11 vCPU-hours.", "Its runs, timed or not, include those on the perfect crystal, but not any shared ones behind its element's energy."]}}